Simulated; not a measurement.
{"step": "CH2CH* → CH2C* + H*", "face": "Al₃Sc(111)", "about": "Part of a network of reactions for the thermal atomic layer deposition of Al3Sc on itself. The slab was cut from the crystal at rev-vdW-DF2's lattice (a = 4.094 Å), and is 7.3 Å thick, with its lowest 50% of atoms held and Al and Sc outermost. In rev-vdW-DF2 it had the lowest surface energy of 9 endings of 5 low-index faces that aren't polar, each in its smallest cell, at chemical potentials midway between those of the film's equilibria with its two neighbouring solids. In rev-vdW-DF2's tests of this slab with Cl, CO and an adatom, a finer k-mesh than the energies' moved an energy of adsorption by up to 0.03 eV (2.3%), a wider cell (where the site was the same) by 0.04 eV (2.8%), and more held layers by 0.11 eV (7.6%), where the percentages are of those energies' mean size.", "method": "Plane-wave PAW DFT in our DFT code. rev-vdW-DF2 made the structures and vibrations, from starts that learned potentials proposed, and r²SCAN+rVV10, optB88-vdW and RPBE are single points on those structures. optB88-vdW is close kin to rev-vdW-DF2, so their agreement shows little, and RPBE has no dispersion, so it binds large fragments too weakly. A star marks what is adsorbed. Each fragment is alone in its cell on a clean face, where a film that grows is crowded and rough. Energies are electronic, with no zero-point energy unless they say so. The slab is Al48Sc16, with its lowest 32 atoms held, in a cell of 1.16 nm² by 22.5 Å, with a dipole correction. Its k-mesh is 2×2 shifted for structures and 3×3 shifted for energies, which are extrapolated from a Gaussian smearing of 0.2 eV. Each energy had a search for lower electronic states. rev-vdW-DF2's also tested for a magnet, and the other methods have spin only where it found one. Wavenumbers are with the slab held still, so by the reduced mass the stretch of a bond to one of its atoms is too low, by up to about half where that atom is much the lighter. Reactants and products are each at their lowest found, and apart, from runs that aren't among those timed here. Atoms count as bonded within 1.22 times the sum of their covalent radii plus 0.1 Å, and hollows of different stacking aren't told apart.", "search": "The learned potential PET-MAD began 18 scans and 40 guesses with the bonds half made, and refined the lowest, which it also tried at 24 other places. Another learned potential climbed from 32 copies of the lowest tops. DFT tried 4 of the lowest paths, and a lower one may exist. Moves between sites and conformers are taken to be faster than the step. One calculator jumped between all these structures, which is the likely cause of any warning on its trajectory's energy.", "known_errors": ["Against 15 barriers of small molecules on Ru, Rh, Ir and NiAl, derived from measurements (three are those of functionals that match molecular beams, one of them RPBE), the mean absolute error was 0.41 eV (46% of the mean size) in rev-vdW-DF2, 0.50 (55%) in r²SCAN+rVV10, 0.35 (39%) in optB88-vdW and 0.16 (18%) in RPBE. On average rev-vdW-DF2 put the 7 from the gas 0.56 eV (77%) too low, the 5 splittings on the surface 0.29 eV (31%) too low and the 3 recombinations 0.28 eV (22%) too high. In rev-vdW-DF2, 29 differences between them of over 0.2 eV (0.87 on average) were 58% off, and 86% had the right sign. So rev-vdW-DF2 missed our pass mark (0.2 eV and 25%, with differences under 50% off and 85% right in sign). RPBE met it. Trends between faces are barely tested. No measured case had a halogen, a precursor or a large ligand, or was on Mo or a silicide.", "A random 162 steps were searched again on PET-MAD alone, about three times as hard and from another seed. In rev-vdW-DF2 its top was over 0.1 eV lower (about 14% of a typical barrier) in 24, and that much higher in 11. Only 10 of the lower ones were converged saddles that lead to the products, and those were at most 0.5 eV lower.", "As a test of the program alone, VASP made r²SCAN+rVV10 single points on the same structures for 1099 steps of smaller fragments without spin. Its barriers differed from our DFT code's by a mean 0.004 eV (0.6% of their mean size), and by at most 0.03."], "outcome": "The top is a saddle that was converged on DFT's forces, with a negative curvature along its mode. DFT relaxations from its two sides gave the structures before and after it. Those could stop at 0.05 eV/Å, so either may be a shelf and no true minimum.", "top_above_the_reactants_eV": {"rev-vdW-DF2": 1.03, "r²SCAN+rVV10": 1.1, "optB88-vdW": 1.03, "RPBE": 0.95, "range": "0.15 eV, 15% of their mean size (0.07 eV without RPBE)"}, "reaction_energy_eV": {"rev-vdW-DF2": -0.1, "r²SCAN+rVV10": -0.09, "optB88-vdW": -0.17, "RPBE": -0.15, "range": "0.08 eV, 63% of their mean size (0.08 eV without RPBE)", "signs": "agree"}, "rates": {"about": "By transition-state theory, at kT/h over the highest in free energy of the top and the two sides, with no tunnelling, diffusion or count of equivalent paths. Where two fragments meet, a constant is per site, and is to be multiplied by both coverages. The adsorbate's atoms vibrate harmonically on a rigid slab, with imaginary modes and those under 50 cm⁻¹ raised to that, which understates the entropy of what is loosely bound.", "°C": [200, 300, 400], "forward": {"rev-vdW-DF2_zero_point_change_to_the_top_eV": -0.15, "rev-vdW-DF2_prefactor_over_the_top_at_300_°C_per_s": "2.0e+13", "log10_rate_constant_per_s": {"rev-vdW-DF2": [3.8, 5.5, 6.8], "r²SCAN+rVV10": [3.1, 4.9, 6.2], "optB88-vdW": [3.8, 5.6, 6.8], "RPBE": [4.7, 6.3, 7.4], "range": [1.6, 1.4, 1.2], "range_without_RPBE": [0.7, 0.7, 0.6]}}, "backward": {"rev-vdW-DF2_zero_point_change_to_the_top_eV": -0.07, "rev-vdW-DF2_prefactor_over_the_top_at_300_°C_per_s": "9.3e+12", "log10_rate_constant_per_s": {"rev-vdW-DF2": [1.6, 3.6, 5.1], "r²SCAN+rVV10": [0.9, 3.1, 4.6], "optB88-vdW": [0.9, 3.1, 4.6], "RPBE": [1.9, 3.9, 5.3], "range": [1.0, 0.8, 0.7], "range_without_RPBE": [0.7, 0.5, 0.5]}}}, "in_rev-vdW-DF2": {"apart": {"CH2CH*": "C to 2 Al and 1 Sc; C to 1 Al and 1 Sc", "CH2C*": "C to 2 Al and 1 Sc", "H*": "H to 2 Al and 1 Sc"}, "along_the_path": {"before": {"eV_against_the_top_on_the_structures_mesh": -0.95, "parting_C1–H2_Å": 1.1, "bonded": "C to 1 Al and 1 Sc; C to 1 Sc"}, "top": {"eV_against_the_top_on_the_structures_mesh": 0.0, "parting_C1–H2_Å": 1.61, "bonded": "C to 2 Al and 1 Sc; H to 1 Al; C to 1 Sc"}, "after": {"eV_against_the_top_on_the_structures_mesh": -0.96, "parting_C1–H2_Å": 2.76, "bonded": "C to 2 Al and 1 Sc; H to 2 Al and 1 Sc"}}, "at_the_top": {"bonds_to_the_slab_Å": {"C1–Al(s)": [2.04, 2.08], "C1–Sc(s)": [2.31], "H2–Al(s)": [1.82], "C3–Sc(s)": [2.62]}, "own_bonds_Å": {"C1–C3": 1.38, "C3–H4": 1.1, "C3–H5": 1.1}, "bader_charge_e": -1.87, "bader_charges_e": {"C1": -1.32, "H2": -0.42, "C3": -0.17, "H4": 0.02, "H5": 0.02}, "work_function_eV": {"clean": 4.43, "with_it": 4.35}, "d_band_centre_of_the_bonded_atoms_when_clean_eV": 1.95, "largest_move_of_a_slab_atom_Å": 0.16, "wavenumbers_cm-1": "1158i 154 179 281 391 436 493 532 817 1004 1173 1311 1452 2972 3043", "structure_Å": "C1 0.00 0.00 1.21; H2 -0.88 1.35 1.18; C3 0.73 -0.40 2.30; H4 0.45 -1.29 2.89; H5 1.51 0.23 2.75; Sc(s) 1.64 -0.97 -0.08; Al(s) -1.29 -1.06 0.03; Al(s) 0.38 1.55 -0.12"}}, "run_times": ["a search for a fragment's poses with the learned potential PET-MAD (69 atoms): 142 s on 16 vCPUs (AMD EPYC).", "a search for a step's saddles with the learned potential PET-MAD (69 atoms): 811 s on 16 vCPUs (AMD EPYC).", "rev-vdW-DF2 search for a saddle and its ends in our DFT code, with the learned potential PET-MAD choosing the steps, 2 runs (69 atoms): 325 to 540 s each on 16 vCPUs (AMD EPYC).", "rev-vdW-DF2 relaxation of a slab in our DFT code (64 atoms): 17 s on 16 vCPUs (AMD EPYC).", "rev-vdW-DF2 single point on a slab in our DFT code, with a search for lower electronic states, 3 runs (64 to 69 atoms): 12 to 291 s each on 16 vCPUs (AMD EPYC, Intel Xeon).", "r²SCAN+rVV10 single point on a slab in our DFT code, with a search for lower electronic states, 2 runs (64 to 69 atoms): 69 to 107 s each on 16 vCPUs (AMD EPYC).", "optB88-vdW single point on a slab in our DFT code, with a search for lower electronic states, 2 runs (64 to 69 atoms): 29 to 50 s each on 16 vCPUs (AMD EPYC).", "RPBE single point on a slab in our DFT code, with a search for lower electronic states, 2 runs (64 to 69 atoms): 25 to 27 s each on 16 vCPUs (AMD EPYC).", "searches for saddles and their ends with a learned potential, and not DFT (69 atoms): 5 s on one shared H100.", "rev-vdW-DF2 force constants of an adsorbate by finite differences in our DFT code (69 atoms): 358 s on 16 vCPUs (AMD EPYC)."]}